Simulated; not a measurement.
{"material": "amorphous Ti₀.₉Zr₀.₁O₂ on GaSb", "family": "amorphous insulators on silicon, germanium and other cubic channels", "design": {"channel": "GaSb", "host": "Ti", "guest": "Zr", "share": 0.1, "nitrogen": 0}, "what": "one periodic stack of amorphous Ti₀.₉Zr₀.₁O₂ and GaSb(001), with two interfaces", "formula": "Ga48Ti47Zr5O116Sb40", "method": "A stack is periodic, with two abrupt interfaces on GaSb(001), and has no native oxide, interlayer, hydrogen or fixed charge. Both of the channel's faces end in Ga. The insulator has just enough extra anions to take the electrons of the faces' cut bonds. The insulator was melted and quenched between the faces by the learned potential PET-MAD, with every mass set to 25 u, under restraints that keep the channel whole, its back bonds free of anions, the anions apart and the film unpolarised. Then r²SCAN relaxed it for up to about eight steps at one k-point, with the channel's inner planes held, and lined up the two sides by the potentials at their atoms. The insulator's edges are medians over 6 cells of the glass alone, which PET-MAD quenched and r²SCAN relaxed. They are from PBE0 with 1/ε∞ of exact exchange, in one snapshot of PET-MAD's zero-point and 300 K vibrations. The channel's edges are HSE06's at r²SCAN's lattice, with the valence edge raised as spin–orbit coupling raises r²SCAN's. The code is our DFT code, but for the channel's lattice and spin–orbit shift and the glass's ε∞, which are VASP's.", "check_against_measurements": {"summary": "This method failed its check, against internal photoemission from one group on 12 channels and photoemission from seven groups on silicon. Between channels, a change in the insulator's conduction edge over the channel's valence edge was 0.68 eV off (root mean square), where 0.5 was allowed and predicting no change gives 0.70. A change of insulator was 0.69 eV off for electrons, against 0.64, and 0.87 for holes, against 0.92. Without silica, both were about twice as far off as predicting no change. Against internal photoemission, the conduction edges of insulators other than silica lay 0.5 eV too low on silicon, on average, and 0.5 eV too high on germanium. Barriers for holes were 0.7 eV too high on average, and Al₂O₃'s and HfO₂'s on silicon 0.9 to 2.3 eV too high. Nine of the alloy channels weren't compared, SiGe among them. The channel's gap, which the barrier for electrons subtracts, is unchecked, as are the density, the permittivity and the bonds.", "properties": {}}, "caveats": ["The potential feels no long-range field, and it sets where the ions near the interface end up, and so the interface's dipole. Melting eight pairs again in r²SCAN moved their mean barriers by up to 0.7 eV, and the standard errors leave that out.", "A stack has a gap if r²SCAN gives it over 0.3 eV at its one k-point. The others are averaged in, and the mean is unsound if they are the majority.", "By our own rule, a cell is partly crystallised if its cations' strongest Bragg peak is over half a perfect crystal's. Glassy ones have 0.15 to 0.4 of it, and some lie between.", "The hybrid's gaps of these glasses can miss those of real films by about 2 eV either way. Silica's is 9.9 eV against a measured 8.9 (Afanas'ev and Stesmans, 2000)."], "this_stack": {"electron_barrier_ev": 1.043, "hole_barrier_ev": 3.276, "r2scan_gap_at_one_k_point_ev": 0.956}, "mean_of_all_stacks": {"electron_barrier_ev": 0.748, "hole_barrier_ev": 3.571, "percent_with_a_gap": 90.0}, "partly_crystallised": false, "strongest_bragg_peak_of_the_cations": 0.146, "mean_atom_of_the_channel_faces": {"bonds_to_insulator_anions": 2.0, "bonds_to_insulator_cations": 0.125, "bonds_along_the_face": 0.0, "share_with_under_four_bonds": 0.0}, "largest_force_left_ev_angstrom": 0.085, "quench_ps": 13.8, "structure_from_learned_potential": {"lattice_angstrom": [[12.272, 0.0, 0.0], [0.0, 12.272, 0.0], [0.0, 0.0, 33.362]], "sites_fractional": [["Ga", 0.038, 0.0257, 0.4557], ["Ga", 0.2299, 0.2411, 0.4442], ["Ga", 0.9495, 0.4756, 0.4648], ["Ga", 0.2953, 0.7765, 0.4621], ["Ga", 0.4791, 0.9745, 0.465], ["Ga", 0.7635, 0.2704, 0.4662], ["Ga", 0.5305, 0.5339, 0.4587], ["Ga", 0.7253, 0.7172, 0.4669], ["Sb", 0.1035, 0.3865, 0.4127], ["Sb", 0.3796, 0.116, 0.4129], ["Sb", 0.1346, 0.8682, 0.4159], ["Sb", 0.3817, 0.6298, 0.4133], ["Sb", 0.6243, 0.3724, 0.4164], ["Sb", 0.872, 0.1264, 0.4181], ["Sb", 0.6238, 0.8682, 0.4191], ["Sb", 0.8643, 0.622, 0.4156], ["Ga", 0.9944, 0.2481, 0.3682], ["Ga", 0.2495, 0.9978, 0.3678], ["Ga", 0.9976, 0.7482, 0.3704], ["Ga", 0.2475, 0.5006, 0.3696], ["Ga", 0.499, 0.2488, 0.3689], ["Ga", 0.7477, 0.9968, 0.3714], ["Ga", 0.5044, 0.7535, 0.3679], ["Ga", 0.7471, 0.4964, 0.3684], ["Sb", 0.125, 0.125, 0.3219], ["Sb", 0.375, 0.375, 0.3219], ["Sb", 0.125, 0.625, 0.3219], ["Sb", 0.375, 0.875, 0.3219], ["Sb", 0.625, 0.125, 0.3219], ["Sb", 0.875, 0.375, 0.3219], ["Sb", 0.625, 0.625, 0.3219], ["Sb", 0.875, 0.875, 0.3219], ["Ga", 0.0, 0.0, 0.2759], ["Ga", 0.25, 0.25, 0.2759], ["Ga", 0.0, 0.5, 0.2759], ["Ga", 0.25, 0.75, 0.2759], ["Ga", 0.5, 0.0, 0.2759], ["Ga", 0.75, 0.25, 0.2759], ["Ga", 0.5, 0.5, 0.2759], ["Ga", 0.75, 0.75, 0.2759], ["Sb", 0.125, 0.375, 0.2299], ["Sb", 0.375, 0.125, 0.2299], ["Sb", 0.125, 0.875, 0.2299], ["Sb", 0.375, 0.625, 0.2299], ["Sb", 0.625, 0.375, 0.2299], ["Sb", 0.875, 0.125, 0.2299], ["Sb", 0.625, 0.875, 0.2299], ["Sb", 0.875, 0.625, 0.2299], ["Ga", 0.0, 0.25, 0.1839], ["Ga", 0.25, 0.0, 0.1839], ["Ga", 0.0, 0.75, 0.1839], ["Ga", 0.25, 0.5, 0.1839], ["Ga", 0.5, 0.25, 0.1839], ["Ga", 0.75, 0.0, 0.1839], ["Ga", 0.5, 0.75, 0.1839], ["Ga", 0.75, 0.5, 0.1839], ["Sb", 0.125, 0.125, 0.1379], ["Sb", 0.375, 0.375, 0.1379], ["Sb", 0.125, 0.625, 0.1379], ["Sb", 0.375, 0.875, 0.1379], ["Sb", 0.625, 0.125, 0.1379], ["Sb", 0.875, 0.375, 0.1379], ["Sb", 0.625, 0.625, 0.1379], ["Sb", 0.875, 0.875, 0.1379], ["Ga", 0.0024, 0.9982, 0.092], ["Ga", 0.2506, 0.2505, 0.0888], ["Ga", 0.0039, 0.4932, 0.0931], ["Ga", 0.2439, 0.7542, 0.093], ["Ga", 0.4987, 0.0014, 0.093], ["Ga", 0.7537, 0.2511, 0.0914], ["Ga", 0.4993, 0.4971, 0.0936], ["Ga", 0.7524, 0.7483, 0.0911], ["Sb", 0.1104, 0.3648, 0.0437], ["Sb", 0.3936, 0.1306, 0.0425], ["Sb", 0.1257, 0.8766, 0.0436], ["Sb", 0.3649, 0.6198, 0.0517], ["Sb", 0.6322, 0.3864, 0.0474], ["Sb", 0.8819, 0.1237, 0.0466], ["Sb", 0.6145, 0.8707, 0.0481], ["Sb", 0.8788, 0.6152, 0.0477], ["Ga", 0.9912, 0.2391, 0.9904], ["Ga", 0.2913, 0.9723, 0.0043], ["Ga", 0.0167, 0.7217, 0.0018], ["Ga", 0.2187, 0.5198, 0.0073], ["Ga", 0.5597, 0.2302, 0.9996], ["Ga", 0.7331, 0.0135, 0.0076], ["Ga", 0.4709, 0.754, 0.0056], ["Ga", 0.7173, 0.5472, 0.9989], ["O", 0.0395, 0.1079, 0.5812], ["O", 0.3117, 0.0095, 0.7269], ["Ti", 0.7816, 0.7854, 0.9507], ["Ti", 0.5877, 0.1569, 0.5356], ["O", 0.2151, 0.8054, 0.7546], ["O", 0.1685, 0.9588, 0.5946], ["O", 0.0883, 0.0753, 0.8985], ["O", 0.1113, 0.0389, 0.7388], ["O", 0.2968, 0.6839, 0.9168], ["O", 0.812, 0.679, 0.7222], ["Ti", 0.7091, 0.7971, 0.7124], ["O", 0.2497, 0.8656, 0.6711], ["Ti", 0.8765, 0.4053, 0.912], ["O", 0.4768, 0.4616, 0.8058], ["Ti", 0.3838, 0.3629, 0.5195], ["O", 0.0434, 0.6511, 0.7496], ["Ti", 0.4806, 0.1389, 0.6324], ["Ti", 0.2109, 0.1104, 0.595], ["O", 0.9796, 0.2593, 0.5251], ["O", 0.4825, 0.2543, 0.5258], ["O", 0.302, 0.3325, 0.4786], ["O", 0.6719, 0.4804, 0.9541], ["O", 0.8943, 0.656, 0.575], ["O", 0.708, 0.1602, 0.8176], ["O", 0.3573, 0.3262, 0.8565], ["O", 0.9536, 0.4233, 0.58], ["O", 0.2592, 0.431, 0.6501], ["O", 0.495, 0.6505, 0.9667], ["Ti", 0.5915, 0.3991, 0.9199], ["O", 0.6737, 0.5696, 0.8212], ["O", 0.2362, 0.4672, 0.9554], ["Ti", 0.5057, 0.4516, 0.7513], ["O", 0.9977, 0.4727, 0.9384], ["O", 0.1507, 0.209, 0.6313], ["O", 0.3919, 0.6108, 0.8564], ["O", 0.5314, 0.3058, 0.7636], ["Ti", 0.5268, 0.7981, 0.7779], ["Ti", 0.1833, 0.7188, 0.5494], ["O", 0.2274, 0.2344, 0.7112], ["O", 0.3486, 0.0544, 0.608], ["O", 0.2245, 0.5066, 0.7819], ["O", 0.8843, 0.301, 0.7908], ["O", 0.2528, 0.6294, 0.7134], ["Zr", 0.3119, 0.8505, 0.9228], ["Ti", 0.9975, 0.5502, 0.5614], ["O", 0.763, 0.5138, 0.6585], ["O", 0.2671, 0.0668, 0.8028], ["Ti", 0.9966, 0.2757, 0.8275], ["O", 0.7683, 0.9206, 0.9666], ["O", 0.3691, 0.8504, 0.984], ["O", 0.3075, 0.0963, 0.8749], ["O", 0.079, 0.3244, 0.7793], ["O", 0.3753, 0.8843, 0.4837], ["O", 0.8844, 0.2908, 0.9568], ["O", 0.5759, 0.3522, 0.8644], ["O", 0.6871, 0.8163, 0.7721], ["Ti", 0.5891, 0.2027, 0.7267], ["O", 0.4666, 0.8101, 0.6281], ["O", 0.863, 0.2294, 0.6042], ["Zr", 0.8433, 0.3254, 0.5549], ["Ti", 0.4893, 0.3093, 0.8272], ["O", 0.1953, 0.6887, 0.8195], ["Ti", 0.0296, 0.7937, 0.9073], ["Ti", 0.7333, 0.6324, 0.8656], ["O", 0.9575, 0.8965, 0.8769], ["O", 0.74, 0.3248, 0.9081], ["O", 0.9393, 0.7592, 0.9522], ["Ti", 0.1831, 0.8998, 0.7178], ["O", 0.2353, 0.6924, 0.5012], ["O", 0.4687, 0.0097, 0.6671], ["O", 0.1198, 0.4132, 0.7147], ["O", 0.6988, 0.9438, 0.8445], ["Ti", 0.1845, 0.6534, 0.7641], ["O", 0.3729, 0.4397, 0.7246], ["Ti", 0.3263, 0.535, 0.6852], ["Ti", 0.2713, 0.203, 0.8376], ["O", 0.4884, 0.449, 0.587], ["O", 0.5446, 0.2901, 0.9498], ["O", 0.681, 0.1424, 0.9822], ["O", 0.1325, 0.6005, 0.5762], ["O", 0.6499, 0.1257, 0.8988], ["O", 0.0314, 0.8635, 0.7087], ["Ti", 0.1621, 0.315, 0.6731], ["O", 0.5539, 0.0443, 0.5053], ["O", 0.4862, 0.1569, 0.8289], ["Ti", 0.8984, 0.7788, 0.5478], ["O", 0.7298, 0.1971, 0.7356], ["O", 0.5037, 0.9726, 0.8666], ["O", 0.8073, 0.7795, 0.5067], ["Ti", 0.543, 0.6902, 0.6358], ["O", 0.1442, 0.8474, 0.9302], ["Zr", 0.5977, 0.5282, 0.5506], ["O", 0.1208, 0.6244, 0.9818], ["Ti", 0.2459, 0.6294, 0.8634], ["O", 0.0538, 0.8079, 0.5423], ["O", 0.2044, 0.4886, 0.8829], ["O", 0.476, 0.7955, 0.9094], ["Ti", 0.7924, 0.8628, 0.8075], ["Ti", 0.9453, 0.7542, 0.735], ["O", 0.4738, 0.4819, 0.5071], ["Ti", 0.527, 0.5948, 0.8265], ["Ti", 0.9746, 0.3249, 0.7337], ["Ti", 0.4572, 0.6322, 0.9159], ["O", 0.5835, 0.5957, 0.8864], ["O", 0.5418, 0.8407, 0.7227], ["O", 0.4404, 0.5898, 0.6584], ["O", 0.6555, 0.7328, 0.6682], ["Ti", 0.6158, 0.0851, 0.8492], ["O", 0.9393, 0.1739, 0.7369], ["O", 0.9222, 0.8241, 0.7793], ["O", 0.626, 0.4929, 0.7273], ["O", 0.7222, 0.2188, 0.5181], ["O", 0.5715, 0.1291, 0.5903], ["O", 0.8616, 0.0985, 0.9166], ["O", 0.2906, 0.3867, 0.562], ["O", 0.4868, 0.654, 0.7754], ["Ti", 0.5877, 0.8476, 0.8756], ["O", 0.8068, 0.7435, 0.8381], ["O", 0.0087, 0.2877, 0.6747], ["O", 0.4345, 0.9062, 0.7902], ["O", 0.3886, 0.2559, 0.6227], ["O", 0.5621, 0.7601, 0.8342], ["O", 0.3, 0.8795, 0.8636], ["O", 0.9443, 0.1346, 0.834], ["O", 0.8202, 0.5397, 0.8922], ["O", 0.2186, 0.1718, 0.5471], ["Ti", 0.8163, 0.1641, 0.7798], ["O", 0.1279, 0.1485, 0.4696], ["Ti", 0.2354, 0.1181, 0.751], ["Ti", 0.212, 0.379, 0.7587], ["O", 0.2873, 0.2572, 0.7823], ["Ti", 0.461, 0.9701, 0.7179], ["O", 0.8153, 0.8919, 0.7055], ["O", 0.5372, 0.0718, 0.7431], ["Ti", 0.9579, 0.0481, 0.8796], ["O", 0.704, 0.7709, 0.9037], ["O", 0.5967, 0.6523, 0.5875], ["O", 0.5523, 0.2106, 0.6745], ["O", 0.8412, 0.0136, 0.7742], ["O", 0.8461, 0.3833, 0.4868], ["O", 0.9025, 0.9051, 0.5789], ["O", 0.7205, 0.6956, 0.9857], ["O", 0.0247, 0.0151, 0.5132], ["O", 0.7193, 0.4329, 0.5575], ["O", 0.9463, 0.0703, 0.6636], ["Ti", 0.7523, 0.188, 0.9316], ["Ti", 0.3659, 0.3936, 0.6074], ["O", 0.1103, 0.1656, 0.9708], ["O", 0.2724, 0.2638, 0.9273], ["O", 0.9495, 0.3534, 0.8708], ["O", 0.8771, 0.4264, 0.7252], ["Ti", 0.1982, 0.1305, 0.9297], ["Ti", 0.0338, 0.9561, 0.5656], ["Zr", 0.9389, 0.0124, 0.7206], ["Ti", 0.0793, 0.1622, 0.5241], ["Ti", 0.7695, 0.5245, 0.7068], ["Ti", 0.3658, 0.9873, 0.8383], ["O", 0.6321, 0.613, 0.4905], ["O", 0.0881, 0.6603, 0.8927], ["O", 0.4388, 0.4656, 0.9198], ["O", 0.2847, 0.7784, 0.5803], ["Ti", 0.9779, 0.1829, 0.6321], ["O", 0.1396, 0.2459, 0.8487], ["Zr", 0.3271, 0.8893, 0.6204], ["O", 0.0011, 0.5494, 0.508], ["Ti", 0.1175, 0.5454, 0.9305], ["Ti", 0.3092, 0.3939, 0.9085], ["O", 0.2764, 0.0127, 0.9504]]}, "structure_after_r2scan": {"lattice_angstrom": [[12.272, 0.0, 0.0], [0.0, 12.272, 0.0], [0.0, 0.0, 33.362]], "sites_fractional": [["Ga", 0.0409, 0.0255, 0.4531], ["Ga", 0.2372, 0.2433, 0.446], ["Ga", 0.9568, 0.4731, 0.4626], ["Ga", 0.2964, 0.7773, 0.4599], ["Ga", 0.4815, 0.9741, 0.4629], ["Ga", 0.7672, 0.2693, 0.4634], ["Ga", 0.534, 0.5337, 0.4549], ["Ga", 0.7317, 0.7174, 0.4639], ["Sb", 0.1097, 0.384, 0.4128], ["Sb", 0.3817, 0.1174, 0.4131], ["Sb", 0.1364, 0.8679, 0.4147], ["Sb", 0.3836, 0.6307, 0.4121], ["Sb", 0.6268, 0.3716, 0.415], ["Sb", 0.8749, 0.1252, 0.417], ["Sb", 0.6268, 0.8681, 0.4183], ["Sb", 0.8691, 0.6199, 0.4143], ["Ga", 0.9964, 0.2493, 0.3678], ["Ga", 0.2511, 0.9996, 0.3674], ["Ga", 0.9986, 0.7485, 0.3695], ["Ga", 0.2489, 0.5016, 0.369], ["Ga", 0.4995, 0.249, 0.3681], ["Ga", 0.7487, 0.9969, 0.3706], ["Ga", 0.506, 0.7547, 0.3671], ["Ga", 0.7484, 0.497, 0.3675], ["Sb", 0.125, 0.125, 0.3219], ["Sb", 0.375, 0.375, 0.3219], ["Sb", 0.125, 0.625, 0.3219], ["Sb", 0.375, 0.875, 0.3219], ["Sb", 0.625, 0.125, 0.3219], ["Sb", 0.875, 0.375, 0.3219], ["Sb", 0.625, 0.625, 0.3219], ["Sb", 0.875, 0.875, 0.3219], ["Ga", 0.0, 0.0, 0.2759], ["Ga", 0.25, 0.25, 0.2759], ["Ga", 0.0, 0.5, 0.2759], ["Ga", 0.25, 0.75, 0.2759], ["Ga", 0.5, 0.0, 0.2759], ["Ga", 0.75, 0.25, 0.2759], ["Ga", 0.5, 0.5, 0.2759], ["Ga", 0.75, 0.75, 0.2759], ["Sb", 0.125, 0.375, 0.2299], ["Sb", 0.375, 0.125, 0.2299], ["Sb", 0.125, 0.875, 0.2299], ["Sb", 0.375, 0.625, 0.2299], ["Sb", 0.625, 0.375, 0.2299], ["Sb", 0.875, 0.125, 0.2299], ["Sb", 0.625, 0.875, 0.2299], ["Sb", 0.875, 0.625, 0.2299], ["Ga", 0.0, 0.25, 0.1839], ["Ga", 0.25, 0.0, 0.1839], ["Ga", 0.0, 0.75, 0.1839], ["Ga", 0.25, 0.5, 0.1839], ["Ga", 0.5, 0.25, 0.1839], ["Ga", 0.75, 0.0, 0.1839], ["Ga", 0.5, 0.75, 0.1839], ["Ga", 0.75, 0.5, 0.1839], ["Sb", 0.125, 0.125, 0.1379], ["Sb", 0.375, 0.375, 0.1379], ["Sb", 0.125, 0.625, 0.1379], ["Sb", 0.375, 0.875, 0.1379], ["Sb", 0.625, 0.125, 0.1379], ["Sb", 0.875, 0.375, 0.1379], ["Sb", 0.625, 0.625, 0.1379], ["Sb", 0.875, 0.875, 0.1379], ["Ga", 0.0024, 0.9991, 0.0912], ["Ga", 0.2505, 0.2514, 0.0887], ["Ga", 0.0022, 0.4947, 0.0925], ["Ga", 0.2433, 0.7546, 0.0925], ["Ga", 0.4984, 0.0024, 0.0928], ["Ga", 0.7542, 0.2518, 0.0912], ["Ga", 0.4982, 0.4973, 0.0929], ["Ga", 0.7512, 0.7501, 0.091], ["Sb", 0.1113, 0.368, 0.0423], ["Sb", 0.396, 0.1339, 0.0415], ["Sb", 0.1282, 0.8793, 0.0417], ["Sb", 0.3652, 0.6219, 0.0499], ["Sb", 0.6342, 0.3892, 0.0461], ["Sb", 0.8829, 0.1268, 0.0449], ["Sb", 0.6151, 0.8735, 0.0468], ["Sb", 0.8791, 0.6197, 0.0462], ["Ga", 0.9914, 0.2461, 0.9891], ["Ga", 0.2932, 0.9783, 0.0029], ["Ga", 0.018, 0.7265, 0.0005], ["Ga", 0.2184, 0.5233, 0.0053], ["Ga", 0.5612, 0.2343, 0.9982], ["Ga", 0.7334, 0.0165, 0.0062], ["Ga", 0.4709, 0.758, 0.0044], ["Ga", 0.7192, 0.5503, 0.9976], ["O", 0.0382, 0.107, 0.5782], ["O", 0.3078, 0.0147, 0.7234], ["Ti", 0.7824, 0.7904, 0.9483], ["Ti", 0.5919, 0.156, 0.5329], ["O", 0.2168, 0.8071, 0.7499], ["O", 0.1705, 0.9597, 0.5918], ["O", 0.0929, 0.0805, 0.8943], ["O", 0.1069, 0.0367, 0.7364], ["O", 0.3002, 0.6916, 0.9143], ["O", 0.8145, 0.6808, 0.7172], ["Ti", 0.7056, 0.796, 0.7091], ["O", 0.2459, 0.8726, 0.6673], ["Ti", 0.8734, 0.4106, 0.9095], ["O", 0.4808, 0.4669, 0.8005], ["Ti", 0.3929, 0.3676, 0.5209], ["O", 0.0457, 0.6484, 0.746], ["Ti", 0.4808, 0.1416, 0.6289], ["Ti", 0.2089, 0.1106, 0.5928], ["O", 0.9825, 0.2589, 0.5209], ["O", 0.487, 0.2522, 0.5224], ["O", 0.3044, 0.3345, 0.482], ["O", 0.671, 0.4866, 0.9519], ["O", 0.9012, 0.6525, 0.5748], ["O", 0.7067, 0.1643, 0.8133], ["O", 0.3559, 0.3349, 0.8527], ["O", 0.9624, 0.4171, 0.5781], ["O", 0.2499, 0.4258, 0.6479], ["O", 0.4952, 0.6586, 0.9637], ["Ti", 0.5913, 0.402, 0.9189], ["O", 0.6731, 0.5773, 0.8169], ["O", 0.236, 0.4726, 0.9525], ["Ti", 0.5043, 0.4445, 0.7466], ["O", 0.996, 0.4801, 0.9344], ["O", 0.1473, 0.2033, 0.6304], ["O", 0.391, 0.6156, 0.8529], ["O", 0.5317, 0.3028, 0.7596], ["Ti", 0.5246, 0.8069, 0.7754], ["Ti", 0.1873, 0.7179, 0.5477], ["O", 0.2195, 0.2369, 0.7094], ["O", 0.3491, 0.0596, 0.6047], ["O", 0.224, 0.5075, 0.776], ["O", 0.8824, 0.3036, 0.7863], ["O", 0.2545, 0.631, 0.7083], ["Zr", 0.3144, 0.8588, 0.9217], ["Ti", 0.0036, 0.5465, 0.5605], ["O", 0.7564, 0.5123, 0.6536], ["O", 0.2648, 0.0714, 0.8005], ["Ti", 0.9934, 0.2799, 0.8246], ["O", 0.7666, 0.9253, 0.964], ["O", 0.3715, 0.8563, 0.9817], ["O", 0.309, 0.1037, 0.8718], ["O", 0.0741, 0.3267, 0.7762], ["O", 0.3775, 0.8841, 0.4814], ["O", 0.8849, 0.2953, 0.9539], ["O", 0.5753, 0.3627, 0.8624], ["O", 0.687, 0.8182, 0.7678], ["Ti", 0.5917, 0.1984, 0.7239], ["O", 0.4568, 0.7921, 0.6302], ["O", 0.8602, 0.226, 0.5995], ["Zr", 0.848, 0.3266, 0.5507], ["Ti", 0.4894, 0.3174, 0.8255], ["O", 0.1957, 0.6887, 0.8153], ["Ti", 0.0323, 0.8014, 0.9064], ["Ti", 0.7316, 0.6386, 0.862], ["O", 0.9606, 0.9022, 0.8749], ["O", 0.7383, 0.3285, 0.9068], ["O", 0.9409, 0.7648, 0.9503], ["Ti", 0.1788, 0.9021, 0.7143], ["O", 0.2362, 0.6922, 0.4991], ["O", 0.4635, 0.0046, 0.6619], ["O", 0.1105, 0.4129, 0.7115], ["O", 0.6985, 0.9492, 0.8403], ["Ti", 0.1874, 0.6543, 0.76], ["O", 0.3709, 0.437, 0.7201], ["Ti", 0.3181, 0.5276, 0.6809], ["Ti", 0.2702, 0.2101, 0.8349], ["O", 0.5058, 0.4351, 0.5789], ["O", 0.5415, 0.2938, 0.9481], ["O", 0.6822, 0.1463, 0.9795], ["O", 0.1388, 0.5988, 0.5743], ["O", 0.656, 0.1307, 0.8958], ["O", 0.0271, 0.8635, 0.7042], ["Ti", 0.1539, 0.3146, 0.6698], ["O", 0.5595, 0.0429, 0.5029], ["O", 0.4885, 0.1663, 0.8269], ["Ti", 0.9028, 0.7742, 0.5467], ["O", 0.7329, 0.1928, 0.7317], ["O", 0.5047, 0.9795, 0.863], ["O", 0.8138, 0.7745, 0.505], ["Ti", 0.5367, 0.6742, 0.6334], ["O", 0.1469, 0.8549, 0.9293], ["Zr", 0.607, 0.5316, 0.5454], ["O", 0.1204, 0.6281, 0.9794], ["Ti", 0.2463, 0.6373, 0.8608], ["O", 0.0569, 0.8059, 0.5405], ["O", 0.2056, 0.4969, 0.8802], ["O", 0.4777, 0.8035, 0.9061], ["Ti", 0.7917, 0.8675, 0.8035], ["Ti", 0.9481, 0.7509, 0.7314], ["O", 0.4797, 0.4841, 0.5038], ["Ti", 0.5262, 0.602, 0.8229], ["Ti", 0.9681, 0.3268, 0.7305], ["Ti", 0.4576, 0.6399, 0.9134], ["O", 0.5828, 0.6066, 0.882], ["O", 0.5381, 0.8446, 0.7198], ["O", 0.4304, 0.5555, 0.6454], ["O", 0.643, 0.7148, 0.6691], ["Ti", 0.6165, 0.0915, 0.8469], ["O", 0.9399, 0.1732, 0.7334], ["O", 0.921, 0.8242, 0.7745], ["O", 0.6194, 0.497, 0.7222], ["O", 0.7253, 0.22, 0.5157], ["O", 0.5727, 0.1283, 0.5879], ["O", 0.8671, 0.1034, 0.9144], ["O", 0.3022, 0.3973, 0.5644], ["O", 0.4797, 0.6664, 0.7736], ["Ti", 0.5898, 0.8539, 0.873], ["O", 0.807, 0.7491, 0.8343], ["O", 0.0008, 0.2887, 0.6703], ["O", 0.4308, 0.9132, 0.7877], ["O", 0.4001, 0.2665, 0.6223], ["O", 0.5646, 0.7676, 0.8311], ["O", 0.3001, 0.8856, 0.8616], ["O", 0.9435, 0.1381, 0.8304], ["O", 0.8169, 0.5438, 0.8884], ["O", 0.2175, 0.1768, 0.5456], ["Ti", 0.8174, 0.1645, 0.7772], ["O", 0.1328, 0.1454, 0.468], ["Ti", 0.2299, 0.1195, 0.7489], ["Ti", 0.2055, 0.3774, 0.7549], ["O", 0.2851, 0.2593, 0.7789], ["Ti", 0.4562, 0.9714, 0.7136], ["O", 0.8038, 0.8965, 0.7], ["O", 0.5366, 0.0684, 0.7396], ["Ti", 0.9614, 0.0532, 0.877], ["O", 0.7072, 0.7774, 0.9004], ["O", 0.5937, 0.6516, 0.5849], ["O", 0.5567, 0.2054, 0.6722], ["O", 0.8402, 0.0132, 0.7711], ["O", 0.8503, 0.3824, 0.4832], ["O", 0.9044, 0.9021, 0.5767], ["O", 0.7223, 0.6988, 0.9824], ["O", 0.0273, 0.0121, 0.5108], ["O", 0.733, 0.4426, 0.5521], ["O", 0.9418, 0.0692, 0.6602], ["Ti", 0.7571, 0.1926, 0.9306], ["Ti", 0.3852, 0.4075, 0.6076], ["O", 0.1085, 0.1731, 0.9668], ["O", 0.274, 0.2701, 0.9233], ["O", 0.9429, 0.3561, 0.8675], ["O", 0.8708, 0.429, 0.7204], ["Ti", 0.1998, 0.137, 0.9276], ["Ti", 0.0349, 0.9547, 0.5631], ["Zr", 0.9346, 0.0118, 0.7169], ["Ti", 0.0809, 0.1603, 0.5218], ["Ti", 0.7638, 0.5279, 0.7018], ["Ti", 0.3647, 0.9926, 0.836], ["O", 0.6364, 0.6137, 0.4864], ["O", 0.0914, 0.6692, 0.8906], ["O", 0.4403, 0.4733, 0.9172], ["O", 0.289, 0.7839, 0.577], ["Ti", 0.9734, 0.1817, 0.6285], ["O", 0.1372, 0.2528, 0.845], ["Zr", 0.331, 0.8924, 0.6181], ["O", 0.002, 0.5469, 0.5073], ["Ti", 0.1169, 0.5525, 0.9282], ["Ti", 0.3094, 0.4028, 0.9066], ["O", 0.2796, 0.0204, 0.9485]]}, "definitions": "The barrier for holes is the channel's valence edge less the insulator's, and that for electrons is the insulator's conduction edge less the channel's. By our own rule, the glass's valence edge passes over one filled level for every 20 anions, which in oxides usually puts it 0.2 to 0.7 eV under the highest, and with nitrogen can put it further. Its conduction edge passes over up to as many empty levels that are spread over fewer than ten atoms.", "run_times": ["r²SCAN and HSE06 on the channel's crystal in our DFT code (8 atoms): 64 s on 16 vCPUs (AMD EPYC).", "melt, quench and vibrations of the glass with PET-MAD, 6 runs (102 atoms): 1,871 to 3,181 s each on 4 vCPUs (AMD EPYC).", "r²SCAN relaxation of the glass in our DFT code, 6 runs (102 atoms): 281 to 571 s each on 16 vCPUs (AMD EPYC, Intel Xeon).", "levels of the glass in our DFT code, once with HSE06 and twice with dielectric-dependent PBE0, 6 runs (102 atoms): 290 to 470 s each on 16 vCPUs (AMD EPYC, Intel Xeon).", "melt and quench of the insulator on the channel with PET-MAD, 10 runs (256 atoms): 940 to 3,460 s each on 16 vCPUs (AMD EPYC, Intel Xeon).", "r²SCAN relaxation of the stack in our DFT code, 10 runs (256 atoms): 298 to 806 s each on 16 vCPUs (AMD EPYC, Intel Xeon)."]}